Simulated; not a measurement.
{"formula": "LiPaSb2S6", "space_group": "R3", "property": "Bader charges", "method": {"name": "r²SCAN+rVV10, with Bader's analysis of the density", "program": "our DFT code", "known_error": "In our tests on over 100 crystals, our DFT code's and VASP's mean charges of an element differed by 0.01 e in the median, and by about 0.3 e at most, in perchlorates, where our DFT code's match a calculation with all the electrons."}, "notes": ["A Bader charge is not an oxidation state: in a salt it's usually smaller, and in an alloy it also counts how the atoms share the space.", "Our own script averages the atoms' charges, and gives any maximum of the density on a bond between two like atoms of a non-metal or metalloid to those atoms.", "The values leave out spin–orbit coupling.", "The remaining notes are on the crystal's structure and ground state.", "Few compounds of Pa have been made, so a missing competing phase is likelier than usual.", "The gap in r²SCAN+rVV10 is typically 20 to 30% too narrow, by our tests.", "With spin–orbit coupling a gap in r²SCAN+rVV10 is usually too narrow, so it needn't be nearer the real one than the gap without."], "values": {"mean_charges_e": {"Li": 0.91, "Pa": 2.33, "Sb": 1.32, "S": -0.98}, "mean_basin_volumes_Å3": {"Li": 3.8, "Pa": 18.9, "Sb": 22.4, "S": 30.7}}, "structure": {"cell": {"a": 6.932, "c": 18.166}, "sites": [["Li", "3a", 0, 0, 0], ["Pa", "3a", 0, 0, 0.4886], ["Sb", "3a", 0, 0, 0.3044], ["Sb", "3a", 0, 0, 0.8101], ["S", "9b", 0.0583, 0.6957, 0.0589], ["S", "9b", 0.0634, 0.3535, 0.5623]], "relaxed_in": "r²SCAN+rVV10", "starting_structure": "a calculated one from the Alexandria database"}, "ground_state": {"method": "r²SCAN+rVV10", "program": "our DFT code", "energy_above_hull_meV_per_atom": 71, "magnetic_order": "none"}, "run_times": {"this_property": ["Our DFT code, r²SCAN+rVV10 single point with Bader charges (10 atoms, 162 k-points): 50 s on 4 vCPUs (Intel Xeon)."]}}